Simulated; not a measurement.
{"formula": "Ca5Ir3O12", "space_group": "P-62m", "property": "dilute substitutional solute", "of": {"solute": "Y"}, "method": {"name": "r²SCAN supercell, relaxed in a fixed cell and corrected for its strain", "program": "dft", "known_error": "In pure non-magnetic metals, plain r²SCAN missed 22 measured heats of solution by 0.13 eV on average and up to 0.5, 32 changes of volume by 0.6 Å³ and up to 3.8, with transition metals' the worst, and 18 bindings with a vacancy by 0.07 eV and up to 0.2, and all three heats at saturation were 0.3 to 0.7 eV too high; no compound was checked; no magnet was checked in this functional."}, "notes": ["An element's sites are numbered in the order in which the structure lists them.", "The values leave out spin–orbit coupling.", "The remaining notes are on the crystal's structure and ground state.", "Without a U, r²SCAN can turn an insulating oxide or halide with moments into a metal.", "The magnetic orders were compared without spin–orbit coupling, which is strong on Ir, and can change which is lowest.", "r²SCAN can give a metal moments that are too large, or that the real one lacks, and can choose the wrong order."], "caution": "The crystal's structure or ground state is in some doubt; see the notes after the results.", "values": {"replaces": "Ca", "site": ["Ca", "2c", "1/3", "2/3", 0], "heat_of_solution_from_its_element_eV": -7.91, "chemical_potential_of_the_replaced_atom_for_that_heat_from_its_element_eV": -5.61, "heat_of_solution_at_saturation_eV": 0.08, "change_of_volume_Å3_per_solute_atom": -1.1}, "structure": {"cell": {"a": 9.393, "c": 3.205}, "sites": [["Ca", "2c", "1/3", "2/3", 0], ["Ca", "3f", 0.285, 0, 0], ["Ir", "3g", 0.6683, 0, 0.5], ["O", "3f", 0.5381, 0, 0], ["O", "3f", 0.8018, 0, 0], ["O", "6k", 0.2058, 0.4452, 0.5]], "relaxed_in": "r²SCAN", "starting_structure": "a calculated one from the Open Quantum Materials Database"}, "ground_state": {"method": "r²SCAN", "program": "dft", "energy_above_hull_meV_per_atom": 0, "magnetic_order": "ferrimagnetic", "kind_of_order_is_decided_in_this_method": false}, "notes_on_the_results": {"notes": ["One atom of Y took the place of one of Ca or Ir or O in a ferrimagnetic supercell of 60 atoms that repeats every 9.4 Å, and the atoms were relaxed in the fixed cell. Each of 12 unlike sites was calculated.", "Its heat of solution on Ca1 is −7.91 eV, counted from hcp Y (space group P6_3/mmc, ferromagnetic in r²SCAN, unlike the real metal; the moments lower that metal by about 40 meV per Y atom), so dissolving it gives off heat. That is for the growth of the host that favours the solute most, with a chemical potential, counted from the element at 0 K, of −5.61 eV for Ca, in equilibrium with O₂ gas at 1000 K and 1 bar and solid IrO₂ from the Materials Project. The heat would be −7.74 eV on Ca2, −7.74 eV on Ca2, −6.80 eV on Ir, −6.78 eV on Ir, −3.87 eV on O1, −3.87 eV on O1, −3.35 eV on O3, −3.35 eV on O3, −3.11 eV on O2, −3.11 eV on O2 and 1.84 eV on O3, in the growth that favours each. So those differences needn't be site preferences. The Y prefers the site of Ca1 to that of Ir by 1.57 eV where the host is grown poorest in Ca, the site of Ca1 to that of Ir by 0.84 eV where it is poorest in Ir, and the site of Ca1 to that of Ir by 1.47 eV where it is poorest in O. At saturation the heat on Ca1 is 0.08 eV, with chemical potentials, counted from the elements at 0 K, of −7.44 eV for Y and −5.05 eV for Ca, in equilibrium with elemental Ir, solid Y₂O₃ from the Materials Project and solid Y₂Ir₂O₇ from the Materials Project. The higher the heat at saturation, the less dissolves.", "With the Y on Ca1, relaxing moves the nearest atoms: 9 O by 0.06 Å inwards. The Y stays on the site, and as nearest neighbours has 9 O at 2.35 to 2.69 Å. By the cell's stress and the host's bulk modulus, each atom of Y would shrink the crystal by 1.1 Å³, or 9% of a mean atom's volume. The Y has next to no moment. It changes the crystal's net moment by −0.34 μB.", "On Ca2 the Y would change the volume by −0.6 Å³, and has 7 O at 2.30 to 2.35 Å. On Ca2 it would change the volume by −0.6 Å³, and has 7 O at 2.31 to 2.34 Å. On Ir it would change the volume by +8.5 Å³, and has 6 O at 2.15 to 2.35 Å. On Ir it would change the volume by +8.5 Å³, and has 6 O at 2.15 to 2.34 Å. On O1 it would change the volume by +2.3 Å³, ends 2.28 Å off the site, and has 6 O at 2.24 to 2.38 Å.", "No site between the atoms was calculated. Each cell was relaxed again after the Y had been pushed 0.3 Å off its place, so that no symmetry could hold it. That lowered the cell's energy by 3.70 eV for the lone Y on O1, 3.70 eV for the lone Y on O1, 5.32 eV for the lone Y on O3, 5.33 eV for the lone Y on O3, 2.89 eV for the lone Y on O2, 2.89 eV for the lone Y on O2 and 0.03 eV for the lone Y on O3, and the results above are for those forms. A lower form may still have been missed. Zero-point motion and the entropy of vibrations are left out.", "The remaining notes are on the crystal's structure and ground state.", "The magnetic order is undecided, since the lowest states are too close to rank with confidence.", "Spin–orbit coupling takes the ground state's density of states at the Fermi level from 0.15 to 0.20 per eV per atom."]}, "run_times": {"this_property": ["Choice of a supercell: 2 s on 16 vCPUs (Intel Xeon).", "r²SCAN single point, 22 runs (spin-polarised): from 61 s (20 atoms, 648 k-points) to 11 min (60 atoms, 6×6×6 k-mesh) on 16 vCPUs (AMD EPYC), summing to 2.4 h.", "r²SCAN relaxation in a fixed cell, 43 runs (60 atoms, 3×3×3 k-mesh, spin-polarised): from 52 s (5 steps) to 8.1 min (24 steps) on 16 vCPUs, summing to 98 min.", "Together these used 65 vCPU-hours.", "Its runs, timed or not, include those on the perfect crystal, but not any shared ones behind its elements' energies and its competing phases."]}}